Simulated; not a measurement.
{"formula": "AgCuZnSiTe4", "space_group": "I-4", "property": "Seebeck coefficient against doping and temperature", "of": {"carriers": "holes"}, "method": {"name": "Boltzmann equation at a constant relaxation time, on HSE06's bands with spin–orbit coupling, as our own script fitted them to its levels and r²SCAN's", "program": "The DFT code and BoltzTraP2 26.3.1", "known_error": "In our tests on 16 doped crystals with gaps under 1 eV in r²SCAN, it missed 66 measured coefficients by 20 μV/K in the median, and nine in ten by under 70."}, "notes": ["BoltzTraP2 interpolated the bands from 238 k-points that symmetry leaves distinct, and misses further points near the edges by about 1 meV.", "Each mass is that of one parabolic band with as many holes and the same conductivity or Seebeck coefficient. Those are of the holes alone, and count the undoped crystal's own among them.", "The values without an axis are for grains of all orientations side by side.", "While one sign of carrier conducts, the coefficient depends on how the relaxation time changes with energy, and not on its length. The second set of values has scattering in proportion to the density of states, which in doped crystals missed measurements by more, nearly always falling short, and sometimes had the wrong sign.", "Doping only moves the Fermi level in the static crystal's bands, which is crude at 10²¹ per cm³. Phonon drag and polarons are left out, and whether the crystal can be so doped or so heated isn't calculated.", "The remaining notes are on the crystal's structure and ground state.", "The ground state's two gaps alone don't show whether spin–orbit coupling has inverted the bands.", "r²SCAN+rVV10 puts Cu's and Ag's filled d levels too high, so such a compound's gap is typically 0.6 to 1.1 eV too narrow, and can close.", "With spin–orbit coupling a gap in r²SCAN+rVV10 is usually too narrow, unless the bands are inverted, so it needn't be nearer the real one than the gap without."], "caution": "Some of these results are doubtful; see the notes after them.", "structure": {"cell": {"a": 6.038, "c": 12.176}, "sites": [["Ag", "2a", 0, 0, 0], ["Cu", "2b", 0, 0, 0.5], ["Zn", "2c", 0, 0.5, 0.25], ["Si", "2d", 0, 0.5, 0.75], ["Te", "8g", 0.228, 0.2461, 0.6266]], "relaxed_in": "r²SCAN+rVV10", "starting_structure": "a calculated one from the Open Quantum Materials Database"}, "values": {"net_doping_per_cm3": [1e+18, 1e+19, 1e+20, 1e+21], "seebeck_coefficient_microvolt_per_K": {"300 K": [358, 193, 97, 32], "600 K": [515, 326, 169, 67], "900 K": [437, 402, 226, 98]}, "seebeck_coefficient_with_scattering_by_density_of_states_microvolt_per_K": {"300 K": [253, 89, 44, 1], "600 K": [387, 203, 85, 6], "900 K": [299, 280, 126, 20]}, "seebeck_coefficient_by_axis_microvolt_per_K": {"a": {"300 K": [348, 186, 96, 34], "600 K": [510, 322, 169, 71], "900 K": [423, 402, 227, 104]}, "c": {"300 K": [385, 212, 98, 29], "600 K": [526, 334, 169, 58], "900 K": [468, 403, 222, 85]}}, "conductivity_over_relaxation_time_1e18_per_ohm_m_s": {"300 K": [0.073, 0.64, 5.2, 44], "600 K": [0.057, 0.56, 5.2, 43], "900 K": [0.063, 0.52, 4.9, 41]}, "conductivity_over_relaxation_time_by_axis_1e18_per_ohm_m_s": {"a": {"300 K": [0.08, 0.67, 5.2, 45], "600 K": [0.059, 0.57, 5.2, 44], "900 K": [0.065, 0.52, 5.0, 43]}, "c": {"300 K": [0.059, 0.57, 5.2, 43], "600 K": [0.054, 0.53, 5.1, 41], "900 K": [0.059, 0.5, 4.9, 38]}}, "undoped_seebeck_coefficient_microvolt_per_K": {"600 K": -284, "900 K": -185}, "undoped_seebeck_coefficient_with_scattering_by_density_of_states_microvolt_per_K": {"600 K": -295, "900 K": -240}, "undoped_seebeck_coefficient_by_axis_microvolt_per_K": {"a": {"600 K": -309, "900 K": -216}, "c": {"600 K": -221, "900 K": -106}}, "undoped_conductivity_over_relaxation_time_1e18_per_ohm_m_s": {"600 K": 0.0016, "900 K": 0.042}, "undoped_conductivity_over_relaxation_time_by_axis_1e18_per_ohm_m_s": {"a": {"600 K": 0.0017, "900 K": 0.045}, "c": {"600 K": 0.0014, "900 K": 0.036}}, "undoped_carriers_of_each_sign_per_cm3": {"600 K": 9200000000000000.0, "900 K": 2.8e+17}, "fermi_level_below_the_valence_band_top_eV": {"300 K": [-0.04, 0.03, 0.15, 0.45], "600 K": [-0.15, -0.03, 0.13, 0.43], "900 K": [-0.3, -0.12, 0.08, 0.4]}, "conductivity_mass_in_electron_masses": {"300 K": [0.39, 0.44, 0.54, 0.63], "600 K": [0.49, 0.51, 0.55, 0.65], "900 K": [0.54, 0.55, 0.57, 0.68]}, "seebeck_mass_in_electron_masses": {"300 K": [0.35, 0.42, 0.75, 1.1], "600 K": [0.59, 0.62, 0.78, 1.1], "900 K": [0.76, 0.77, 0.86, 1.2]}, "highest_power_factor_over_relaxation_time_1e10_W_per_m_K2_s": {"300 K": 5.2, "600 K": 20, "900 K": 40}, "doping_at_that_power_factor_per_cm3": {"300 K": 2e+20, "600 K": 1e+21, "900 K": 1e+21}, "seebeck_coefficient_at_that_power_factor_microvolt_per_K": {"300 K": 74, "600 K": 67, "900 K": 98}, "with_a_coefficient_of_at_least_100_microvolt_per_K": {"highest_power_factor_over_relaxation_time_1e10_W_per_m_K2_s": {"300 K": 4.8, "600 K": 18, "900 K": 39}, "doping_at_that_power_factor_per_cm3": {"300 K": 9e+19, "600 K": 4e+20, "900 K": 9e+20}, "seebeck_coefficient_at_that_power_factor_microvolt_per_K": {"300 K": 101, "600 K": 101, "900 K": 101}}, "gap_of_these_bands_eV": 0.79}, "ground_state": {"method": "r²SCAN+rVV10", "program": "dft", "energy_above_hull_meV_per_atom": 28, "magnetic_order": "none"}, "notes_on_the_results": {"notes": ["The bands are r²SCAN's, corrected by a fit to HSE06's own levels at 36 k-points. Near the edges the fit misses a point that is left out of it by about 3 meV, on average.", "The bands have a gap of 0.79 eV, against a gap of 0.31 eV in r²SCAN with spin–orbit coupling. HSE06 was made self-consistent on a thin k-mesh, which can widen a narrow gap by about 0.05 eV.", "Within 0.3 eV of their top, the valence bands have maxima at Γ (one valley) and at Γ (one valley, 0.13 eV lower).", "The undoped crystal's own electrons and holes change the coefficient by 10 μV/K or more up to 10¹⁸ per cm³ at 900 K, and the second set's often at heavier doping and lower temperature too. Those values hang on the gap, and on giving electrons and holes the same relaxation time.", "The undoped values hang on the gap, and the coefficient above all on the assumption that electrons and holes have the same relaxation time. At 600 K they hold only for a perfect crystal, since a real one's defects can outnumber so few carriers. At 300 K the gap is too wide for the sums to give them.", "The highest power factor is sought among the dopings of 10¹⁷ to 10²¹ per cm³ that give the coefficient the carriers' own sign, and leave the Fermi level within 0.5 eV of the gap. At 600 and 900 K it is still rising at one of those limits. At 300, 600 and 900 K its coefficient is under 100 μV/K in size, so the carriers' own conduction of heat would leave a poor thermoelectric."]}, "run_times": {"this_property": ["r²SCAN single point, 2 runs (8 atoms): 7 s (4×4×4 k-mesh) and 31 s (200 k-points) on 4 vCPUs (Intel Xeon).", "r²SCAN single point with band energies, 2 runs (8 atoms, 5×5×5 k-mesh): 6 s (bands at 3 k-points) and 46 s (bands at 97 k-points) on 4 vCPUs.", "r²SCAN+SOC single point with band energies, 6 runs (8 atoms, 75 k-points): from 11 s (bands at 5 k-points) to 50 s (bands at 108 k-points) on 16 vCPUs (AMD EPYC), summing to 2.8 min.", "Gaussian-process model of a hybrid's correction to the bands, 3 runs: 1 to 2 s each on 4 vCPUs (AMD EPYC), summing to 5 s.", "HSE06+SOC single point with band energies, 2 runs (8 atoms, 16 k-points, light settings): 3.0 min (bands at 13 k-points) and 4.0 min (bands at 18 k-points) on 16 vCPUs (AMD EPYC).", "BoltzTraP2, band interpolation and Boltzmann transport (8 atoms, 10 bands, 238 irreducible k-points): 10 s on 4 vCPUs (AMD EPYC).", "BoltzTraP2, band interpolation and search for valleys (8 atoms, 10 bands, 238 irreducible k-points): 7 s on 4 vCPUs (AMD EPYC).", "Together these used 2.7 vCPU-hours."]}}